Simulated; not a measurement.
{"formula": "V2CAs", "space_group": "P6_3/mmc", "property": "relaxed structure and ground state", "method": {"name": "BEEF-vdW", "program": "VASP 6.6.1", "in_general": "The crystal is relaxed with density functional theory in VASP, a plane-wave PAW code, using BEEF-vdW, a nonlocal van der Waals functional that was trained on molecules, solids and surfaces, with spin. DFT starts from a learned potential's guess (PET-MAD or PET-OMat) where that lies near the starting structure, and from the starting structure too where the guess goes far. A few collinear magnetic orders are tried wherever a moment survives, and the relaxation keeps the starting symmetry unless such an order lowers it. All this is at 0 K, for perfectly ordered crystals, without zero-point energy, spin–orbit coupling or a Hubbard U. VASP gives the energies, forces and stresses, and our own optimiser moves the atoms and the cell, with the stress corrected for the finite cutoff."}, "structure": {"cell": {"a": 3.112, "c": 11.399}, "sites": [["V", "4f", "1/3", "2/3", 0.5911], ["C", "2a", 0, 0, 0], ["As", "2c", "1/3", "2/3", 0.25]], "relaxed_in": "BEEF-vdW", "starting_structure": "a calculated one from the Materials Project", "before_relaxation": {"space_group": "P6_3/mmc", "cell": {"a": 3.114, "c": 11.252}, "sites": [["V", "4f", "1/3", "2/3", 0.5919], ["C", "2a", 0, 0, 0], ["As", "2c", "1/3", "2/3", 0.25]]}}, "values": {"volume_Å3_per_atom": 11.95, "density_g_per_cm3": 6.56, "formation_energy_eV_per_atom": -0.488, "band_gap_eV": 0.0, "magnetic_order": "none"}, "notes_on_the_results": {"notes": ["Relaxed V₂CAs: space group P6_3/mmc, 8 atoms in the primitive cell, 11.95 Å³ per atom, 6.56 g/cm³", "Neighbours: V has 3 C at 2.08 Å, 3 As at 2.55 Å and 9 V (3 at 2.75 and 6 at 3.11 Å) [VC₃As₃ octahedron, angles 75 to 97°]. C has 6 V at 2.08 Å. As has 6 V at 2.55 Å.", "Formation energy: −0.488 eV per atom, from bcc V (space group Im-3m), graphite (space group P6_3/mmc) and grey As (space group R-3m).", "Magnetism: no moments. No lower state came from starting with parallel or opposed spins.", "Band gap (BEEF-vdW): none, so it is a metal. The density of states at the Fermi level, averaged over about 0.1 eV, is 0.71 per eV per atom."]}, "run_times": {"this_calculation": ["VASP, BEEF-vdW single point, 7 runs (8 atoms): from 37 s (72 k-points, spin-polarised, light settings) to 86 s (300 k-points, spin-polarised, light settings) on 16 vCPUs, summing to 8.6 min.", "VASP, BEEF-vdW single point, 2 runs (16 atoms, 150 k-points, spin-polarised, light settings): 5.3 to 6.2 min each on 32 vCPUs (AMD EPYC).", "The learned potential PET-OMat, finite-difference Hessian to precondition DFT's relaxation (8 atoms): 11 s on 4 vCPUs (Intel Xeon).", "VASP, BEEF-vdW relaxation (8 atoms, 300 k-points, 3 steps): 1.9 min on 16 vCPUs (AMD EPYC).", "VASP, BEEF-vdW single point with band energies (8 atoms, 676 k-points, bands at 123 k-points): 1.8 min on 16 vCPUs (Intel Xeon).", "Together these used 9.5 vCPU-hours."]}}